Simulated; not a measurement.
{"formula": "MgMnScS4", "space_group": "C2/c", "property": "Bader charges", "method": {"name": "r²SCAN, with Bader's analysis of the density", "program": "our DFT code", "known_error": "In our tests on over 100 crystals, our DFT code's and VASP's mean charges of an element differed by 0.01 e in the median, and by about 0.3 e at most, in perchlorates, where our DFT code's match a calculation with all the electrons."}, "notes": ["A Bader charge is not an oxidation state: in a salt it's usually smaller, and in an alloy it also counts how the atoms share the space.", "Our own script averages the atoms' charges, and gives any maximum of the density on a bond between two like atoms of a non-metal or metalloid to those atoms.", "The remaining notes are on the crystal's structure and ground state.", "r²SCAN can choose the wrong magnetic order, or give one to a crystal that really has none."], "caution": "The crystal's structure or ground state is in some doubt; see the notes after the results.", "values": {"mean_charges_e": {"Mg": 1.68, "Mn": 1.37, "Sc": 1.9, "S": -1.24}, "mean_basin_volumes_Å3": {"Mg": 6.5, "Mn": 10.4, "Sc": 10.0, "S": 29.4}}, "structure": {"cell": {"a": 10.226, "b": 10.247, "c": 7.491, "beta": 132.66}, "sites": [["Mg", "4e", 0, 0.3814, 0.25], ["Mn", "4c", 0.25, 0.25, 0], ["Sc", "4a", 0, 0, 0], ["S", "8f", 0.0131, 0.2482, 0.9916], ["S", "8f", 0.2349, 0.0164, 0.9706]], "relaxed_in": "r²SCAN", "starting_structure": "a calculated one from the Materials Project"}, "ground_state": {"method": "r²SCAN", "program": "our DFT code", "energy_above_hull_meV_per_atom": 48, "magnetic_order": "antiferromagnetic"}, "notes_on_the_results": {"notes": ["The remaining notes are on the crystal's structure and ground state.", "The crystal's relaxation began in space group Imma with 14 atoms in the primitive cell, and didn't keep that symmetry.", "Against the structure on which the magnetic orders were first compared, the lowest one's relaxation strains the crystal by up to 4.0% and shifts atoms by up to 0.11 Å.", "Without a U, the gap in r²SCAN of a compound with moments on an open d shell can be several times too narrow."]}, "run_times": {"this_property": ["Our DFT code, r²SCAN single point with Bader charges (28 atoms, 72 k-points, spin-polarised): 2.1 min on 16 vCPUs (AMD EPYC)."]}}